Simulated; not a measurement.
{"formula": "Hg3AsS4Br", "space_group": "P6_3mc", "property": "relaxed structure and ground state", "method": {"name": "r²SCAN+D3", "program": "dft", "in_general": "The crystal is relaxed with density functional theory in a plane-wave PAW code, using r²SCAN+D3, with spin. That is r²SCAN, a meta-GGA functional, with the D3(BJ) correction for dispersion forces. DFT starts from a learned potential's guess (PET-MAD or PET-OMat) where that lies near the starting structure, and from the starting structure too where the guess goes far. A few collinear magnetic orders are tried wherever a moment survives, and the relaxation keeps the starting symmetry unless such an order lowers it. All this is at 0 K, for perfectly ordered crystals, without zero-point energy, spin–orbit coupling or a Hubbard U. D3 adds an attraction between pairs of atoms, whose strength goes by their elements and their numbers of neighbours. It is used with Becke–Johnson damping and without its three-body term. D4 has one, but its pair terms differ too, since they depend on charges and have other fitted numbers. In the binding between layers, chains or molecules, that difference outweighed the triples in about half of 38 crystals that we compared. For some elements the pairs' strength can change abruptly with the number of neighbours, which put steps of up to 75 meV per atom in the energies of their measured crystals as we scaled the cells. Such steps turned up with Cr, Mn, Fe, Co, Ni, Ge, Mo, Tc, Ru, Pd, In, Sn, W, Re, Tl and Pb, though seldom with some of them."}, "values": {"volume_Å3_per_atom": 25.07, "density_g_per_cm3": 6.51, "formation_energy_eV_per_atom": -0.288, "band_gap_eV": 1.75, "least_direct_gap_eV": 1.99, "magnetic_order": "none"}, "structure": {"cell": {"a": 7.48, "c": 9.315}, "sites": [["Hg", "6c", 0.4956, 0.5044, 0], ["As", "2a", 0, 0, 0.0158], ["S", "2b", "1/3", "2/3", 0.1384], ["S", "6c", 0.1488, 0.8512, 0.3848], ["Br", "2b", "1/3", "2/3", 0.7215]], "relaxed_in": "r²SCAN+D3", "starting_structure": "a measured one from the Crystallography Open Database", "before_relaxation": {"space_group": "P6_3mc", "cell": {"a": 7.43, "c": 9.364}, "sites": [["Hg", "6c", 0.4954, 0.5046, 0], ["As", "2a", 0, 0, 0.018], ["S", "2b", "1/3", "2/3", 0.137], ["S", "6c", 0.1488, 0.8512, 0.3852], ["Br", "2b", "1/3", "2/3", 0.7216]]}}, "measured": ["Measured at an unlisted temperature: a = 7.430 Å and c = 9.364 Å (Inorganic Chemistry, 2000; COD 4321634). The relaxed volume is 0.8% larger. In the measured cell, the relaxed fractional coordinates put every atom within 0.02 Å of its measured place."], "notes_on_the_results": {"notes": ["Relaxed Hg₃AsS₄Br: space group P6_3mc, 18 atoms in the primitive cell, 25.07 Å³ per atom, 6.51 g/cm³", "Neighbours: Hg has 3 S (1 at 2.47 and 2 at 2.55 Å) and 2 Br at 3.03 and 3.34 Å. As has 3 S at 2.28 Å [AsS₃ trigonal pyramid]. S1 has 3 Hg at 2.47 Å. S2 has 1 As at 2.28 Å and 2 Hg at 2.55 Å. Br has 6 Hg (3 at 3.03 and 3 at 3.34 Å). The shortest Hg–Hg distance is 3.64 Å.", "Formation energy: −0.288 eV per atom, from solid Hg (space group R-3m), grey As (space group R-3m), orthorhombic S₈ (space group Fddd) and solid Br₂ (space group Cmce).", "Magnetism: no moments survive from a start with parallel spins.", "Band gap (r²SCAN+D3): 1.75 eV, indirect, from a point near k = (0.28, 0.17, 0) to a point near k = (0, 0, 0.2). The least direct gap is 1.99 eV, at Γ. Here k is in the reciprocal axes of the conventional cell."]}, "run_times": {"this_calculation": ["The learned potential PET-MAD, first guess at the structure, which DFT may not use (18 atoms): 10 s on 4 vCPUs (AMD EPYC).", "r²SCAN+D3 single point (18 atoms, 3×3×3 k-mesh, spin-polarised): 32 s on 4 vCPUs (AMD EPYC).", "r²SCAN+D3 relaxation (18 atoms, 3×3×3 k-mesh, 7 steps): 46 s on 4 vCPUs (AMD EPYC).", "r²SCAN+D3 relaxation (18 atoms, 100 k-points, 2 steps): 13 s on 16 vCPUs (AMD EPYC).", "r²SCAN+D3 single point with band energies (18 atoms, 3×3×3 k-mesh, bands at 35 k-points): 23 s on 16 vCPUs (AMD EPYC).", "r²SCAN+D3 single point with band energies (18 atoms, 3×3×3 k-mesh, bands at 23 k-points): 54 s on 4 vCPUs (AMD EPYC).", "s-dftd3, D3 dispersion energies at several volumes (18 atoms): 2 s on 4 vCPUs (AMD EPYC).", "Together these used 19 vCPU-minutes."]}}